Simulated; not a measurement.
{"formula": "SbTe2", "space_group": "Cmce", "property": "relaxed structure and formation energy", "method": {"name": "r²SCAN+rVV10", "program": "dft", "known_error": "On layered crystals in our tests, it missed measured formation enthalpies by 0.08 eV per atom and volumes by 1.9% on average. Its competing phases and elements may have used any of our builds. Put on one zero, their energies agreed within 0.13 meV per atom in nine of ten, but about one magnetic run in fifty ended in another state."}, "notes": ["A learned potential took the relaxation's first steps, and DFT finished it. No distortion of lower symmetry was looked for, except any that an order of spins or orbitals brings, so the crystal may be unstable against one.", "The values with spin–orbit coupling rest on a further run, with no atom moved. All the others leave it out.", "The hull is built from a list of measured and predicted phases of these elements, in the same method. Most of those were relaxed by a learned potential and then loosely by DFT, which in a few left the potential's cell as it was.", "The states at the Fermi level are averaged over about 0.1 eV.", "The formation energy is relative to rhombohedral Sb and trigonal Te."], "structure": {"cell": {"a": 4.493, "b": 6.891, "c": 12.194}, "sites": [["Sb", "4a", 0, 0, 0], ["Te", "8f", 0, 0.1434, 0.3529]], "relaxed_in": "r²SCAN+rVV10", "before_relaxation": {"source": "a calculated one from the Alexandria database", "space_group": "Cmce", "cell": {"a": 4.498, "b": 7.047, "c": 12.288}, "sites": [["Sb", "4a", 0, 0, 0], ["Te", "8f", 0, 0.147, 0.3518]]}}, "values": {"formation_energy_eV_per_atom": -0.038, "energy_above_hull_meV_per_atom": 68, "cohesive_energy_eV_per_atom": 2.64, "band_gap_eV": 0.0, "states_at_fermi_level_per_eV_per_atom": 0.49, "unenhanced_sommerfeld_coefficient_mJ_per_K2_per_mol_of_atoms": 1.16, "density_g_per_cm3": 6.63, "volume_Å3_per_atom": 31.46, "magnetic_order": "none", "formation_energy_with_spin_orbit_eV_per_atom": -0.037, "band_gap_with_spin_orbit_eV": 0.0, "states_at_fermi_level_with_spin_orbit_per_eV_per_atom": 0.5, "dimensions_of_bonding": 2, "is_polar": false, "nearest_neighbours_Å": {"Sb–Te": 3.04}, "neighbours": {"Sb": "6 Te at 3.04 Å [SbTe₆ octahedron, angles 85 to 95°]", "Te": "3 Sb at 3.04 Å and 2 Te at 3.37 Å"}, "lowest_mixture_of_other_formulas": [{"formula": "Sb2Te3", "space_group": "R-3m", "share_of_atoms": 0.833, "formation_energy_eV_per_atom": -0.128, "structure_is_from": "the Materials Project"}, {"formula": "Te", "share_of_atoms": 0.167}], "energy_above_that_mixture_meV_per_atom": 68}, "notes_on_the_results": {"notes": ["Through its 6 Te, Sb shares edges with 6 Sb.", "The strongest bonds, judged by their lengths, form layers, and the shortest contact between those is Te–Te at 3.37 Å.", "Another structure of this formula, one from the Materials Project in space group P-3m1, lies 7 meV per atom above the crystal.", "No moments survive from a start with parallel spins."]}, "run_times": {"relaxation_and_ground_state": ["The learned potential PET-MAD, first guess at the structure, which DFT may not use (6 atoms): 13 s on 4 vCPUs (AMD EPYC).", "r²SCAN+rVV10 single point, 3 runs (6 atoms): from 9 s (225 k-points, light settings) to 15 s (50 k-points, spin-polarised) on 4 vCPUs (AMD EPYC), summing to 36 s.", "r²SCAN+rVV10 relaxation, 2 runs (6 atoms, 8 steps): 12 s (225 k-points) and 21 s (484 k-points) on 16 vCPUs (AMD EPYC).", "r²SCAN+rVV10 single point with band energies (6 atoms, 300 k-points, bands at 235 k-points): 8 s on 16 vCPUs (AMD EPYC).", "r²SCAN+rVV10 single point with density of states (6 atoms, 147 k-points, 1,176-point k-mesh for the density of states): 8 s on 16 vCPUs (AMD EPYC).", "r²SCAN+rVV10+SOC single point with density of states (6 atoms, 147 k-points, 1,176-point k-mesh for the density of states): 22 s on 16 vCPUs (AMD EPYC).", "Together these used 22 vCPU-minutes."]}}